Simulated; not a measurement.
{"formula": "SrBi2Nb2O9", "space_group": "Cmc2_1", "property": "a calculation that gave no result", "of": "the optical frequencies, with the atoms that move in each", "method": {"name": "lattice dynamics at Γ, starting from the crystal as relaxed in BEEF-vdW", "program": "VASP 6.6.1", "in_general": "The harmonic frequencies at the zone centre of the primitive cell are calculated in the ground state's own method and magnetic order, for a metal or an insulator. They leave out the longitudinal shift, anharmonicity and the rest of the zone, so they can't show that a crystal is stable. Against 15 or more crystals' measurements, r²SCAN's and HSE06's highest frequency was typically 2 or 3% off, more if soft. Our DFT code gives the force constants, or VASP the forces on displaced atoms, from which our own scripts take them. The scripts impose the crystal's symmetry and the acoustic sum rule, and find the modes."}, "notes": ["Its times may leave out other runs that it had begun."], "structure": {"cell": {"a": 25.349, "b": 5.655, "c": 5.708}, "sites": [["Sr", "4a", 0, 0.2493, 0], ["Bi", "8b", 0.1999, 0.2182, 0.085], ["Nb", "8b", 0.0824, 0.2518, 0.4968], ["O", "4a", 0, 0.3016, 0.4507], ["O", "8b", 0.0663, 0.0239, 0.7305], ["O", "8b", 0.0849, 0.4759, 0.1884], ["O", "8b", 0.1545, 0.1807, 0.4547], ["O", "8b", 0.2496, 0.4801, 0.2873]], "relaxed_in": "BEEF-vdW", "starting_structure": "a calculated one from the Materials Project"}, "notes_on_the_results": {"notes": ["VASP's energy converged, but its forces still moved by over 0.0005 eV/Å between restarts, which our script counted as an unconverged SCF. That test of ours is probably too strict here."]}, "run_times": {"this_calculation": ["VASP, BEEF-vdW forces in one displaced cell for Γ phonons, 3 runs (28 atoms, 48 k-points): 14 to 19 min each on 16 vCPUs (AMD EPYC), summing to 51 min.", "VASP, BEEF-vdW forces in one displaced cell for Γ phonons, with its SCF unconverged (28 atoms, 48 k-points): 23 min on 16 vCPUs (AMD EPYC).", "Together these used 20 vCPU-hours."]}}